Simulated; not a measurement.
{"formula": "WPd14Cu", "space_group": "P4/mmm", "property": "electric field gradients and quadrupole couplings", "method": {"name": "r²SCAN", "program": "our DFT code", "known_error": "In our tests on 74 crystals, 83 quadrupole couplings of various elements lay typically 10% from the measured ones, and within 25% four times in five, though small ones can be far off."}, "notes": ["The gradients are for atoms at rest. Vzz is the tensor's principal value of largest size. A coupling is the size of eQVzz/h, for the isotope's tabulated quadrupole moment Q (Stone, IAEA, INDC(NDS)-0833, 2021). A site's number counts its element's sites in the structure's order.", "Spin–orbit coupling is left out, which can move the gradients at and beside W. In our tests it moved some heavy elements' by next to nothing, and Bi's in Bi₂Se₃ by over half.", "We haven't compared a gradient at W with measurement, so the known error doesn't cover it."], "caution": "Some of these results are doubtful; see the notes after them.", "values": {"sites": {"W": {"Vzz_1e21_V_per_m2": -2.59, "asymmetry": 0.0}, "Pd1": {"Vzz_1e21_V_per_m2": 0.51, "asymmetry": 0.0, "isotope": "105Pd", "quadrupole_coupling_size_MHz": 8.2, "highest_NQR_line_MHz": 2.46}, "Pd2": {"Vzz_1e21_V_per_m2": -2.58, "asymmetry": 0.0, "isotope": "105Pd", "quadrupole_coupling_size_MHz": 41.1, "highest_NQR_line_MHz": 12.3}, "Pd3": {"Vzz_1e21_V_per_m2": -1.25, "asymmetry": 0.79, "isotope": "105Pd", "quadrupole_coupling_size_MHz": 19.9, "highest_NQR_line_MHz": 5.45}, "Pd4": {"Vzz_1e21_V_per_m2": 7.4, "asymmetry": 0.06, "isotope": "105Pd", "quadrupole_coupling_size_MHz": 118, "highest_NQR_line_MHz": 35.4}, "Pd5": {"Vzz_1e21_V_per_m2": 6.03, "asymmetry": 0.22, "isotope": "105Pd", "quadrupole_coupling_size_MHz": 96.2, "highest_NQR_line_MHz": 28.6}, "Cu": {"Vzz_1e21_V_per_m2": 1.28, "asymmetry": 0.0, "Vzz_axis": "along c", "isotope": "63Cu", "quadrupole_coupling_size_MHz": 6.81, "highest_NQR_line_MHz": 3.41}}}, "structure": {"cell": {"a": 5.543, "c": 7.671}, "sites": [["W", "1a", 0, 0, 0], ["Pd", "1b", 0, 0, 0.5], ["Pd", "1d", 0.5, 0.5, 0.5], ["Pd", "2e", 0, 0.5, 0.5], ["Pd", "2f", 0, 0.5, 0], ["Pd", "8r", 0.2482, 0.2482, 0.2404], ["Cu", "1c", 0.5, 0.5, 0]], "relaxed_in": "r²SCAN", "starting_structure": "a calculated one from the Alexandria database"}, "ground_state": {"method": "r²SCAN", "program": "our DFT code", "energy_above_hull_meV_per_atom": 17, "magnetic_order": "none"}, "notes_on_the_results": {"notes": ["By Löwdin's projections, Cu's d orbitals hold 9.76 electrons, and dxy + dx²−y² − (dxz + dyz)/2 − dz² is +0.03, with z along the axis of Vzz. These counts move charge from anions to cations, so they compare only between sites with like neighbours, and to about 0.03 electron. A positive imbalance makes Vzz more positive, but uneven p orbitals, which aren't counted, often outweigh it.", "The gradient at Pd1, Pd2, Pd3, Pd4 and Pd5 is what is left of large parts that cancel. In our repeats of gradients over 0.3 × 10²¹ V/m² that passed our other checks, our DFT code's and VASP's sizes differed by over a quarter at 3 of 36 sites of Pd and 12 of 55 of Pt.", "At W, Pd1, Pd2, Pd3, Pd4 and Pd5, a coarser mesh of k-points may change the gradient by up to a quarter, or by 0.04 × 10²¹ V/m² where it is small."]}, "run_times": {"this_property": ["Our DFT code, r²SCAN single point with electric field gradients (16 atoms, 768 k-points): 39 s on 16 vCPUs (Intel Xeon).", "Our DFT code, r²SCAN single point with electric field gradients (16 atoms, 392 k-points): 72 s on 4 vCPUs (Intel Xeon).", "Our DFT code, r²SCAN single point (16 atoms, 864 k-points): 58 s on 16 vCPUs (Intel Xeon).", "Together these used 31 vCPU-minutes."]}}